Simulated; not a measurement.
{"formula": "Nb4CrSi3", "space_group": "I4/mcm", "property": "shifts of the vibrations at Γ with pressure", "method": {"name": "harmonic modes at Γ, from force constants by displacements in r²SCAN, in cells with 2% less and more volume, with the shape and atoms relaxed, in the same magnetic order", "program": "The DFT code, with our own scripts for the modes and their slopes", "known_error": "In our only test on a metal, Sb, the slope was nearly twice the measured one, while in 14 insulators without moments, half of 62 measured slopes, all under 10 cm⁻¹ per GPa, were met within 0.4."}, "notes": ["A Grüneisen parameter is −d ln ν/d ln V, and a slope is that times the frequency over the bulk modulus, both at zero pressure and 0 K.", "In our tests, two codes' Grüneisen parameters differed by up to 0.15 for lines above 170 cm⁻¹, and mostly by up to 0.4 for those from 90 to 150, and none under 90 was compared. For a line near 90 cm⁻¹ that pressure softens fast, they were −5.9 and −4.4.", "In our tests on 20 non-magnetic metals in r²SCAN, 1.5 times the k-points along each axis changed the highest line's Grüneisen parameter by 3% or less in 18, and by 10 and 14% in the other two.", "The k-points can move a metal's low modes far: in our tests a denser mesh raised one by half in one metal, and made a large imaginary one real in another.", "The remaining notes are on the crystal's structure and ground state.", "r²SCAN puts the magnetic metals Cr, Fe and Co too low in energy beside many of their compounds, so one that has been made can seem unstable, most of all where that element is among its competing phases.", "r²SCAN can give a metal moments that are too large, or that the real one lacks, and can choose the wrong order."], "caution": "Some of these results are doubtful; see the notes after them.", "structure": {"cell": {"a": 9.96, "c": 4.938}, "sites": [["Nb", "16k", 0.0808, 0.2186, 0], ["Cr", "4b", 0, 0.5, 0.25], ["Si", "4a", 0, 0, 0.25], ["Si", "8h", 0.1566, 0.6566, 0]], "relaxed_in": "r²SCAN", "starting_structure": "a calculated one from the Materials Project"}, "values": {"highest_mode_slope_cm-1_per_GPa": 4.3, "highest_mode_gruneisen_parameter": 1.7, "least_gruneisen_parameter_of_modes_from_50_cm-1": 0.7, "modes": [{"frequency_cm-1": 126, "symmetry": "Eg", "allowed_in": "Raman", "gruneisen_parameter": 1.3, "slope_cm-1_per_GPa": 0.9, "kinetic_energy_and_motion": "Nb 84%"}, {"frequency_cm-1": 132, "symmetry": "B1g", "allowed_in": "Raman", "gruneisen_parameter": 0.7, "slope_cm-1_per_GPa": 0.5, "kinetic_energy_and_motion": "Nb 87%"}, {"frequency_cm-1": 156, "symmetry": "Eu", "allowed_in": "infrared", "gruneisen_parameter": 1.1, "slope_cm-1_per_GPa": 0.9, "kinetic_energy_and_motion": "Nb 74%, Si 15%"}, {"frequency_cm-1": 167, "symmetry": "A2g", "allowed_in": "neither Raman nor infrared", "gruneisen_parameter": 1.0, "slope_cm-1_per_GPa": 0.9, "kinetic_energy_and_motion": "Nb 98%"}, {"frequency_cm-1": 171, "symmetry": "Eg", "allowed_in": "Raman", "gruneisen_parameter": 1.77, "slope_cm-1_per_GPa": 1.6, "kinetic_energy_and_motion": "Nb 78%, Si 15%"}, {"frequency_cm-1": 173, "symmetry": "A2u", "allowed_in": "infrared", "gruneisen_parameter": 1.93, "slope_cm-1_per_GPa": 1.8, "kinetic_energy_and_motion": "Cr 71%, Nb 17%"}, {"frequency_cm-1": 179, "symmetry": "A1g", "allowed_in": "Raman", "gruneisen_parameter": 1.6, "slope_cm-1_per_GPa": 1.5, "kinetic_energy_and_motion": "Nb 91%"}, {"frequency_cm-1": 181, "symmetry": "B1u", "allowed_in": "neither Raman nor infrared", "gruneisen_parameter": 1.55, "slope_cm-1_per_GPa": 1.5, "kinetic_energy_and_motion": "Nb 78%, Si 22%"}, {"frequency_cm-1": 186, "symmetry": "Eu", "allowed_in": "infrared", "gruneisen_parameter": 1.84, "slope_cm-1_per_GPa": 1.8, "kinetic_energy_and_motion": "Cr 65%, Nb 27%"}, {"frequency_cm-1": 186, "symmetry": "B2u", "allowed_in": "neither Raman nor infrared", "gruneisen_parameter": 1.58, "slope_cm-1_per_GPa": 1.6, "kinetic_energy_and_motion": "Nb 100%"}, {"frequency_cm-1": 189, "symmetry": "B2g", "allowed_in": "Raman", "gruneisen_parameter": 1.07, "slope_cm-1_per_GPa": 1.1, "kinetic_energy_and_motion": "Nb 75%, Cr 18%"}, {"frequency_cm-1": 195, "symmetry": "B1g", "allowed_in": "Raman", "gruneisen_parameter": 1.32, "slope_cm-1_per_GPa": 1.4, "kinetic_energy_and_motion": "Nb 97%"}, {"frequency_cm-1": 204, "symmetry": "A2g", "allowed_in": "neither Raman nor infrared", "gruneisen_parameter": 1.05, "slope_cm-1_per_GPa": 1.1, "kinetic_energy_and_motion": "Nb 96%"}, {"frequency_cm-1": 209, "symmetry": "Eu", "allowed_in": "infrared", "gruneisen_parameter": 1.83, "slope_cm-1_per_GPa": 2.0, "kinetic_energy_and_motion": "Nb 100%"}, {"frequency_cm-1": 211, "symmetry": "A1u", "allowed_in": "neither Raman nor infrared", "gruneisen_parameter": 2.07, "slope_cm-1_per_GPa": 2.3, "kinetic_energy_and_motion": "Nb 100%"}, {"frequency_cm-1": 218, "symmetry": "B2g", "allowed_in": "Raman", "gruneisen_parameter": 1.41, "slope_cm-1_per_GPa": 1.6, "kinetic_energy_and_motion": "Nb 82%"}, {"frequency_cm-1": 224, "symmetry": "Eg", "allowed_in": "Raman", "gruneisen_parameter": 2.12, "slope_cm-1_per_GPa": 2.5, "kinetic_energy_and_motion": "Cr 63%, Nb 24%"}, {"frequency_cm-1": 225, "symmetry": "Eu", "allowed_in": "infrared", "gruneisen_parameter": 1.59, "slope_cm-1_per_GPa": 1.9, "kinetic_energy_and_motion": "Nb 99%"}, {"frequency_cm-1": 226, "symmetry": "A1g", "allowed_in": "Raman", "gruneisen_parameter": 1.98, "slope_cm-1_per_GPa": 2.4, "kinetic_energy_and_motion": "Nb 96%"}, {"frequency_cm-1": 229, "symmetry": "B2g", "allowed_in": "Raman", "gruneisen_parameter": 1.33, "slope_cm-1_per_GPa": 1.6, "kinetic_energy_and_motion": "Cr 53%, Nb 41%"}, {"frequency_cm-1": 268, "symmetry": "A2u", "allowed_in": "infrared", "gruneisen_parameter": 2.06, "slope_cm-1_per_GPa": 3.0, "kinetic_energy_and_motion": "Si 78%, Cr 19%; stretches Cr–Si"}, {"frequency_cm-1": 273, "symmetry": "B1u", "allowed_in": "neither Raman nor infrared", "gruneisen_parameter": 2.16, "slope_cm-1_per_GPa": 3.2, "kinetic_energy_and_motion": "Si 78%, Nb 22%"}, {"frequency_cm-1": 296, "symmetry": "Eg", "allowed_in": "Raman", "gruneisen_parameter": 2.09, "slope_cm-1_per_GPa": 3.3, "kinetic_energy_and_motion": "Si 67%, Cr 26%; stretches Cr–Si"}, {"frequency_cm-1": 300, "symmetry": "A2u", "allowed_in": "infrared", "gruneisen_parameter": 1.1, "slope_cm-1_per_GPa": 1.8, "kinetic_energy_and_motion": "Si 94%"}, {"frequency_cm-1": 341, "symmetry": "A2g", "allowed_in": "neither Raman nor infrared", "gruneisen_parameter": 1.73, "slope_cm-1_per_GPa": 3.2, "kinetic_energy_and_motion": "Si 98%"}, {"frequency_cm-1": 360, "symmetry": "Eu", "allowed_in": "infrared", "gruneisen_parameter": 1.67, "slope_cm-1_per_GPa": 3.2, "kinetic_energy_and_motion": "Si 91%"}, {"frequency_cm-1": 362, "symmetry": "B2g", "allowed_in": "Raman", "gruneisen_parameter": 1.94, "slope_cm-1_per_GPa": 3.8, "kinetic_energy_and_motion": "Si 81%, Cr 17%; stretches Cr–Si"}, {"frequency_cm-1": 366, "symmetry": "A1g", "allowed_in": "Raman", "gruneisen_parameter": 1.57, "slope_cm-1_per_GPa": 3.1, "kinetic_energy_and_motion": "Si 88%; stretches Cr–Si"}, {"frequency_cm-1": 369, "symmetry": "B1g", "allowed_in": "Raman", "gruneisen_parameter": 1.69, "slope_cm-1_per_GPa": 3.3, "kinetic_energy_and_motion": "Si 83%, Nb 17%"}, {"frequency_cm-1": 375, "symmetry": "Eu", "allowed_in": "infrared", "gruneisen_parameter": 1.71, "slope_cm-1_per_GPa": 3.4, "kinetic_energy_and_motion": "Si 82%; stretches Cr–Si"}, {"frequency_cm-1": 388, "symmetry": "Eg", "allowed_in": "Raman", "gruneisen_parameter": 1.16, "slope_cm-1_per_GPa": 2.4, "kinetic_energy_and_motion": "Si 93%"}, {"frequency_cm-1": 419, "symmetry": "Eu", "allowed_in": "infrared", "gruneisen_parameter": 1.21, "slope_cm-1_per_GPa": 2.7, "kinetic_energy_and_motion": "Si 86%"}, {"frequency_cm-1": 470, "symmetry": "A2g", "allowed_in": "neither Raman nor infrared", "gruneisen_parameter": 1.7, "slope_cm-1_per_GPa": 4.3, "kinetic_energy_and_motion": "Si 96%; stretches Si–Si"}], "bulk_modulus_GPa": 187, "percent_change_of_axes_for_1_percent_of_volume": {"a": 0.32, "c": 0.35}}, "ground_state": {"method": "r²SCAN", "program": "dft", "energy_above_hull_meV_per_atom": 2, "magnetic_order": "antiferromagnetic"}, "notes_on_the_results": {"notes": ["If it's really a metal, free electrons largely hide the infrared lines.", "A separate calculation of its harmonic spectrum, by frozen waves, found no imaginary mode at its own wavevectors."]}, "run_times": {"this_property": ["r²SCAN relaxation in a fixed cell, 5 runs (32 atoms, 180 k-points, spin-polarised): from 40 s (1 step) to 72 s (3 steps) on 16 vCPUs (AMD EPYC), summing to 4.7 min.", "r²SCAN finite-difference Γ-point phonons with their ground state, 3 runs (32 atoms, 180 k-points, spin-polarised): 43 to 50 min each on 16 vCPUs (AMD EPYC), summing to 2.3 h.", "Together these used 38 vCPU-hours."]}}